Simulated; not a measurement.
{"formula": "Rb3Tl3CdBr8", "space_group": "R-3m", "property": "band gap", "method": {"name": "HSE06, without phonons or spin–orbit coupling, but for the values that name the coupling", "program": "dft", "known_error": "In our tests on ten halides of Tl or Pb, HSE06 without spin–orbit coupling missed the measured gap by 0.3 eV on average, either way."}, "notes": ["The change that spin–orbit coupling makes to the gap is from HSE06 made self-consistent with it.", "In our tests on five halides of Tl or Pb, HSE06's gap with the coupling was 0.4 to 1.0 eV narrower than the measured one.", "Coordinates of k are in the reciprocal axes of the conventional cell."], "structure": {"cell": {"a": 9.495, "c": 22.626}, "sites": [["Rb", "9d", 0.5, 0, 0.5], ["Tl", "9e", 0.5, 0, 0], ["Cd", "3b", 0, 0, 0.5], ["Br", "6c", 0, 0, 0.2522], ["Br", "18h", 0.1395, 0.8605, 0.5722]], "relaxed_in": "r²SCAN+rVV10", "starting_structure": "a calculated one from the Alexandria database"}, "values": {"band_gap_eV": 4.19, "gap_type": "indirect", "valence_top_at": "zone-boundary point k = (0, 0, 1.5)", "conduction_bottom_at": "Γ", "least_direct_gap_eV": 4.27, "least_direct_gap_at": "zone-boundary point k = (0, 0, 1.5)", "band_gap_with_spin_orbit_eV": 4.04, "gap_type_with_spin_orbit": "direct, or nearly so", "least_direct_gap_with_spin_orbit_eV": 4.04}, "ground_state": {"method": "r²SCAN+rVV10", "program": "dft", "energy_above_hull_meV_per_atom": 51, "band_gap_eV": 3.58, "band_gap_with_spin_orbit_eV": 3.52, "magnetic_order": "none"}, "run_times": {"this_property": ["HSE06 single point with band energies, 2 runs (15 atoms, bands at 1 k-point): 15 s (2×2×2 k-mesh) and 18 s (9 k-points) on 16 vCPUs (Intel Xeon).", "HSE06+SOC single point with band energies (15 atoms, 9 k-points, bands at 1 k-point): 88 s on 32 vCPUs (Intel Xeon).", "Together these used 56 vCPU-minutes."]}}